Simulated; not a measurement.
{"formula": "Ir4Cu2B3", "space_group": "Amm2", "property": "plasma frequency and Fermi velocity", "method": {"name": "r²SCAN", "program": "The DFT code and BoltzTraP2 26.3.1", "known_error": "In our tests on 28 metals, its plasma frequencies missed the measured ones by 13% in the median and were mostly too high, most of all in the magnets Fe and FeSn, at 1.7 and 2.6 times the measured."}, "notes": ["BoltzTraP2 interpolated the bands from 356 irreducible k-points. The sums over the Fermi surface are at 300 K, without spin–orbit coupling. The plasma frequency is Drude's, unscreened. All electrons are taken to have one mean free path λ, which isn't calculated. Correlations that make electrons heavier are left out."], "values": {"plasma_frequency_eV": 5.23, "rms_fermi_velocity_1e5_m_per_s": 6.48, "resistivity_times_mean_free_path_1e-16_ohm_m2": 12.2, "lowest_plasma_frequency_eV": 3.08, "highest_plasma_frequency_eV": 6.22, "resistivity_times_mean_free_path_along_best_axis_1e-16_ohm_m2": 8.7, "resistivity_times_mean_free_path_along_worst_axis_1e-16_ohm_m2": 38.5}, "structure": {"cell": {"a": 2.802, "b": 2.834, "c": 25.49}, "sites": [["Ir", "2a", 0, 0, 0], ["Ir", "2a", 0, 0, 0.4004], ["Ir", "2b", 0.5, 0, 0.1009], ["Ir", "2b", 0.5, 0, 0.7027], ["Cu", "2a", 0, 0, 0.2742], ["Cu", "2b", 0.5, 0, 0.8298], ["B", "2a", 0, 0, 0.1693], ["B", "2a", 0, 0, 0.5613], ["B", "2b", 0.5, 0, 0.9362]], "relaxed_in": "r²SCAN", "starting_structure": "a calculated one from the Materials Project"}, "ground_state": {"method": "r²SCAN", "program": "dft", "energy_above_hull_meV_per_atom": 1, "magnetic_order": "none"}, "notes_on_the_results": {"notes": ["The plasma frequency is 6.22 eV along b, 5.81 along a and 3.08 along c, with a root mean square of 5.23. On their own k-mesh, these sums have 0.28 states per eV and atom at the Fermi level.", "The resistivity times λ is 8.70 × 10⁻¹⁶ Ω m² along b, 9.54 along a and 38.5 along c, with a harmonic mean of 12.2."]}, "run_times": {"this_property": ["r²SCAN single point with band energies (9 atoms, 440 k-points, bands at 156 k-points): 32 s on 4 vCPUs (Intel Xeon).", "r²SCAN single point with band energies, 2 runs (9 atoms, 440 k-points): 14 s (bands at 356 k-points) and 20 s (bands at 320 k-points) on 16 vCPUs (AMD EPYC).", "BoltzTraP2, band interpolation and Boltzmann transport, 2 runs (9 atoms, 7 bands): 8 s (356 irreducible k-points) and 10 s (156 irreducible k-points) on 4 vCPUs (AMD EPYC).", "Together these used 12 vCPU-minutes."]}}